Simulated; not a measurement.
{"formula": "CaNi2Si3", "space_group": "Cmcm", "property": "Bader charges", "method": {"name": "r²SCAN, with Bader's analysis of the density", "program": "our DFT code", "known_error": "In our tests on over 100 crystals, our DFT code's and VASP's mean charges of an element differed by 0.01 e in the median, and by about 0.3 e at most, in perchlorates, where our DFT code's match a calculation with all the electrons."}, "notes": ["Sites are numbered by element in the order of the structure's list, and are given only where an element's atoms differ by 0.05 e or more.", "A Bader charge is not an oxidation state: in a salt it's usually smaller, and in an alloy it also counts how the atoms share the space.", "Our own script averages the atoms' charges, and gives any maximum of the density on a bond between two like atoms of a non-metal or metalloid to those atoms.", "Electrons between the atoms, as in an electride, count as an atom's unless the density has a maximum there."], "structure": {"cell": {"a": 9.717, "b": 7.402, "c": 4.894}, "sites": [["Ca", "4c", 0, 0.1568, 0.25], ["Ni", "8e", 0.3057, 0, 0], ["Si", "4c", 0, 0.5803, 0.25], ["Si", "8g", 0.1949, 0.7806, 0.25]], "relaxed_in": "r²SCAN", "starting_structure": "a calculated one from the Alexandria database"}, "values": {"mean_charges_e": {"Ca": 1.34, "Ni": -0.56, "Si": -0.07}, "charges_of_unlike_sites_e": {"Si1": 0.09, "Si2": -0.16}, "mean_basin_volumes_Å3": {"Ca": 13.5, "Ni": 13.0, "Si": 16.1}}, "ground_state": {"method": "r²SCAN", "program": "our DFT code", "energy_above_hull_meV_per_atom": 71, "magnetic_order": "none"}, "notes_on_the_results": {"notes": ["The remaining notes are on the crystal's structure and ground state.", "Another structure of this formula, one from Alexandria in space group C2/m, lies 16 meV per atom below the crystal."]}, "run_times": {"this_property": ["Our DFT code, r²SCAN single point with Bader charges (12 atoms, 490 k-points): 44 s on 4 vCPUs (Intel Xeon)."]}}